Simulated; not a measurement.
{"formula": "Ba2LuReO6", "space_group": "Fm-3m", "property": "magnetic ground state among collinear orders", "method": {"name": "r²SCAN", "program": "dft", "known_error": "On oxides and halides that come out as metals without a U in our tests, it told rightly whether a magnet has a net moment or is an antiferromagnet in 25 of 44, and gave moments to 32 of 38 that have no magnetic order. Its competing phases and elements may have used any of our builds. Put on one zero, their energies agreed within 0.13 meV per atom in nine of ten, but about one magnetic run in fifty ended in another state."}, "notes": ["The moments are spins alone, and a site's is that within a sphere whose radius is about 0.4 of its atom's shortest bond. That holds only a third to three quarters of a 4d or 5d ion's spin.", "The values with spin–orbit coupling rest on a further run, with no atom moved and the spins started along c. All the others leave it out.", "Without a U, r²SCAN can turn an insulating oxide or halide with moments into a metal.", "The magnetic orders were compared without spin–orbit coupling, which is strong on Re, and can change which is lowest.", "r²SCAN can give a metal moments that are too large, or that the real one lacks, and can choose the wrong order."], "caution": "Some of these results are doubtful; see the notes after them.", "values": {"magnetic_order": "antiferromagnetic", "kind_of_order_is_decided_in_this_method": true, "net_moment_μB_per_formula_unit": 0.0, "site_moments_μB": {"Re": [0.87, -0.87], "O": [0.03, -0.03]}, "with_spin_orbit": {"sizes_of_spin_moments_μB": {"Re": 0.84}}, "without_it_on_the_same_k_points": {"sizes_of_spin_moments_μB": {"Re": 0.87}}, "list_of_orders": [{"order": "the ground state's order (spins opposed in half of the Re–Re pairs at 5.88 Å)", "energy_meV_per_magnetic_atom": -4.9}, {"order": "parallel spins", "energy_meV_per_magnetic_atom": 0}, {"order": "spins opposed in 7/12 of the Re–Re pairs at 5.88 Å", "energy_meV_per_magnetic_atom": 14.7}, {"order": "spins opposed in 2/3 of the Re–Re pairs at 5.88 Å", "energy_meV_per_magnetic_atom": 31}]}, "structure": {"cell": {"a": 8.308}, "sites": [["Ba", "8c", 0.25, 0.25, 0.25], ["Lu", "4a", 0, 0, 0], ["Re", "4b", 0.5, 0.5, 0.5], ["O", "24e", 0.2632, 0, 0]], "relaxed_in": "r²SCAN", "starting_structure": "a calculated one from the Materials Project"}, "ground_state": {"method": "r²SCAN", "program": "dft", "energy_above_hull_meV_per_atom": 0}, "notes_on_the_results": {"notes": ["By their coarse meshes of k-points, the list's energies can be several meV off.", "The crystal's relaxation began in space group C2/m with 10 atoms in the primitive cell, and ended within 0.03 Å of the higher symmetry of space group Fm-3m.", "Spins are opposed in half of the Re–Re pairs at 5.87 Å and in all at 8.31 Å. The spins form alternating (1 −1 1) layers, 4.8 Å apart.", "This is the lowest state found from five collinear starts. The list's distances and energies, per Re, are from rougher runs with fewer k-points, on the structure relaxed from parallel spins. With the two compared states relaxed and with the full k-points, this state lies 5.7 meV per Re below parallel spins. The list leaves out the state without moments, which lies at +320."]}}